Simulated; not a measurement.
{"formula": "Cu2S", "space_group": "Pn-3m", "property": "Bader charges", "method": {"name": "r²SCAN, with Bader's analysis of the density", "program": "our DFT code", "known_error": "In our tests on over 100 crystals, our DFT code's and VASP's mean charges of an element differed by 0.01 e in the median, and by about 0.3 e at most, in perchlorates, where our DFT code's match a calculation with all the electrons."}, "notes": ["A Bader charge is not an oxidation state: in a salt it's usually smaller, and in an alloy it also counts how the atoms share the space.", "Our own script averages the atoms' charges, and gives any maximum of the density on a bond between two like atoms of a non-metal or metalloid to those atoms.", "The remaining notes are on the crystal's structure and ground state.", "r²SCAN puts Cu's and Ag's filled d levels too high, so such a compound's gap is typically 0.6 to 1.1 eV too narrow, and can close."], "caution": "The crystal's structure or ground state is in some doubt; see the notes after the results.", "values": {"mean_charges_e": {"Cu": 0.41, "S": -0.82}, "mean_basin_volumes_Å3": {"Cu": 18.3, "S": 22.5}}, "structure": {"origin_choice": 2, "cell": {"a": 4.907}, "sites": [["Cu", "4b", 0, 0, 0], ["S", "2a", 0.25, 0.25, 0.25]], "relaxed_in": "r²SCAN", "starting_structure": "a calculated one from the Open Quantum Materials Database"}, "ground_state": {"method": "r²SCAN", "program": "our DFT code", "energy_above_hull_meV_per_atom": 101, "magnetic_order": "none"}, "notes_on_the_results": {"notes": ["The remaining notes are on the crystal's structure and ground state.", "Another structure of this formula, one from the Materials Project in space group P2_1/c, lies 82 meV per atom below the crystal.", "Another structure of this formula, one from the Materials Project in space group P4_32_12, lies 76 meV per atom below the crystal."]}, "run_times": {"this_property": ["Our DFT code, r²SCAN single point with Bader charges (6 atoms, 500 k-points): 10 s on 4 vCPUs (Intel Xeon)."]}}